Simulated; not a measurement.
{"formula": "Y3Cu4Si4", "space_group": "Immm", "property": "optical response and colour of a metal", "method": {"name": "r²SCAN", "program": "dft", "known_error": "In our tests on 21 metals, its reflectance near 633 nm missed the measured one by 4 percentage points in the median, but by 19 to 28 in copper, TiN and AuAl₂, and in an earlier test by 38 in VN."}, "notes": ["The spectrum is that of independent particles, without local fields or spin–orbit coupling. The free electrons' damping isn't calculated, but taken as 0.1 eV. The transitions between bands are smeared by 0.1 eV, and their lifetimes, which would smooth peaks and dips, are left out.", "A reflectance is a flat surface's at normal incidence, and the colour is that of its mirror reflection in daylight. They and ε are means over polarisations. The film is free-standing and has that mean ε, and the sunlight is AM1.5G. The sphere is far smaller than the wavelength, and a value for a range is a mean over photon energy. The dip is the lowest clear local minimum from 390 to 750 nm, and its place is only rough.", "r²SCAN puts the filled d bands of Cu too high, so any transitions from them begin too low, in a true metal by some tenths of an eV.", "The lowest plasmon is taken as the first energy at which ε₁ rises through zero with an ε₂ under 2, or under 5 if that zero is sharp. The strongest peak of energy loss can lie far higher. Over 8 eV ε₁ often grazes zero, so the plasmon can be many eV wide, and another zero could have counted. Its energy hasn't been tested against measurement."], "structure": {"cell": {"a": 4.129, "b": 6.526, "c": 13.664}, "sites": [["Y", "2a", 0, 0, 0], ["Y", "4j", 0.5, 0, 0.3696], ["Cu", "8l", 0, 0.3107, 0.3315], ["Si", "4h", 0, 0.1842, 0.5], ["Si", "4i", 0, 0, 0.2162]], "relaxed_in": "r²SCAN", "starting_structure": "a calculated one from the Materials Project"}, "values": {"unscreened_plasma_energy_of_free_electrons_eV": 3.13, "least_unscreened_plasma_energy_over_polarisations_eV": 2.41, "polarisation_of_plasmon_and_onset": "along a", "lowest_plasmon_eV": 15.76, "interband_onset_eV": null, "reflectance_percent": {"450 nm": 47, "550 nm": 46, "633 nm": 49, "650 nm": 50}, "permittivity_at_633_nm": {"ε1": 6.1, "ε2": 19}, "dip_in_reflectance": {"wavelength_nm": 550, "reflectance_percent": 45}, "interband_ε2": {"0.5 eV": 35, "0.75 eV": 18, "1 eV": 15, "1.25 eV": 15, "1.5 eV": 18, "2 eV": 18, "3 eV": 17, "5 eV": 9.7}, "colour_CIELAB": {"L*": 74, "a*": 2, "b*": -1, "C*": 2}, "sunlight_absorbed_by_an_opaque_piece_percent": 51, "daylight_through_a_10_nm_film_percent": 25, "width_of_hyperbolic_range_eV": 0.0, "absorption_of_a_small_sphere_in_water_um2_per_um3": {"400 to 700 nm": 12, "700 to 1350 nm": 4.9}, "mean_interband_ε2_from_800_to_2500_nm": 18}, "ground_state": {"method": "r²SCAN", "program": "dft", "energy_above_hull_meV_per_atom": 13, "magnetic_order": "none"}, "notes_on_the_results": {"notes": ["The free electrons' plasma energy is 3.13 eV (3.9 along a, 2.9 along b and 2.4 along c). The plasmon is given for light polarised along a, where the crystal conducts best. That polarisation's ε₁ first rises through zero at 1.06 eV, but with an ε₂ of 15 that is too damped to count as a plasmon. The lowest zero that is sharp, or has little loss, is the plasmon at 15.76 eV.", "Up to 8 eV, the mean ε₂ of the transitions between bands has a local peak of 22 at 1.7 eV. For light polarised along a, the ε₂ of the transitions between bands is already over 1 at 0.3 eV, the lowest energy that is looked at, so no onset is given. A clear window, in which it stays under 1 just above the plasmon, is looked for only where the plasmon lies under 5 eV.", "At 633 nm, depending on the polarisation, it reflects 51% along a, 49% along b and 48% along c, a contrast of 2 points by the unrounded values.", "The absorption of a small sphere of it in water has no strong, clear peak between 0.5 and 5 eV, but rises to 53 μm² per μm³ by 5 eV. The sphere's plasmon needs ε₁ near −3.5 and a small ε₂.", "From 3.15 eV to 4.07 eV, ε₁ is negative for one polarisation and positive for another, and that is the widest of several such stretches. But to count as hyperbolic it has to be larger in size than ε₂ in both, and no such range is 0.05 eV wide. Within that stretch it comes nearest at 3.80 eV, where ε is 0.02 + 14i along a, −5.4 + 14i along b and 2.3 + 13i along c."]}, "run_times": {"this_property": ["r²SCAN single point with independent-particle optics (11 atoms, 432 k-points, 70 empty bands): 25 min on 4 vCPUs (Intel Xeon)."]}}